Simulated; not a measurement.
{"formula": "Rb2SrMnBr6", "space_group": "Fm-3m", "property": "electric field gradients and quadrupole couplings", "method": {"name": "r²SCAN+U+rVV10 (U = 1.7 eV on Mn)", "program": "dft", "known_error": "In our tests on 74 crystals, none a known magnet or with a U, 83 quadrupole couplings lay typically 10% from the measured ones, but small ones can be far off, and in four salts with nearly degenerate d orbitals Fe's Mössbauer splittings were mostly 1.6 to 3 times too large."}, "notes": ["The gradients are for atoms at rest. Vzz is the tensor's principal value of largest size. A coupling is the size of eQVzz/h, for the isotope's tabulated quadrupole moment Q (Stone, IAEA, INDC(NDS)-0833, 2021).", "The gradients are those of the magnetic state, whose order, uneven filling of the orbitals or slight distortion can give a site a gradient or an asymmetry that the structure's symmetry forbids. Where it makes a site's atoms differ, the largest is given. An NQR line leaves out the hyperfine field of that order, which would split it.", "The remaining notes are on the crystal's structure and ground state.", "In our tests on five chlorides and bromides, the gap in r²SCAN with a U was up to 1.5 eV too narrow.", "r²SCAN+U+rVV10 can choose the wrong magnetic order, or give one to a crystal that really has none."], "values": {"sites": {"Rb": {"Vzz_1e21_V_per_m2": 0.0}, "Sr": {"Vzz_1e21_V_per_m2": 0.007, "asymmetry": 0.0, "isotope": "87Sr", "quadrupole_coupling_size_MHz": 0.053, "highest_NQR_line_MHz": 0.009}, "Mn": {"Vzz_1e21_V_per_m2": 0.0}, "Br": {"Vzz_1e21_V_per_m2": 11.8, "asymmetry": 0.0, "Vzz_axis": "along ⟨100⟩ (along its bonds to Mn and Sr)", "isotope": "79Br", "quadrupole_coupling_size_MHz": 88.2, "highest_NQR_line_MHz": 44.1}}}, "structure": {"cell": {"a": 11.193}, "sites": [["Rb", "8c", 0.25, 0.25, 0.25], ["Sr", "4a", 0, 0, 0], ["Mn", "4b", 0.5, 0.5, 0.5], ["Br", "24e", 0.2627, 0, 0]], "relaxed_in": "r²SCAN+U+rVV10 (U = 1.7 eV on Mn)", "starting_structure": "a calculated one from the Alexandria database"}, "ground_state": {"method": "r²SCAN+U+rVV10", "program": "dft", "energy_above_hull_meV_per_atom": 59, "magnetic_order": "antiferromagnetic"}, "notes_on_the_results": {"notes": ["Among the atoms of Br, Vzz lies along 3 different directions.", "By Löwdin's projections, Br's p orbital along the axis of Vzz holds 1.80 electrons, and the two across it 1.91 each on average. These counts move charge from anions to cations, so they compare only between sites with like neighbours, and to about 0.03 electron. In our tests an imbalance of under 0.2 electron followed the gradient poorly.", "The remaining notes are on the crystal's structure and ground state.", "The spins lie 7.9 Å or more apart and hardly couple, so they would be paramagnetic at all but the lowest temperatures."]}, "run_times": {"this_property": ["r²SCAN+U+rVV10 single point with electric field gradients (20 atoms, 64 k-points, spin-polarised): 34 s on 16 vCPUs (Intel Xeon).", "r²SCAN+U+rVV10 single point (20 atoms, 64 k-points, spin-polarised): 37 s on 16 vCPUs (Intel Xeon).", "Together these used 19 vCPU-minutes."]}}